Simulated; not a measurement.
{"formula": "Co2V2O7", "space_group": "P2_1/c", "property": "relaxed structure and formation energy", "method": {"name": "r²SCAN+U (U = 2.3 eV on Co and 1 eV on V)", "program": "dft", "known_error": "On oxides and halides with a U in our tests, it missed measured formation enthalpies by 0.03 eV per atom and volumes by 1% on average. Its competing phases and elements may have used any of our builds. Put on one zero, their energies agreed within 0.13 meV per atom in nine of ten, but about one magnetic run in fifty ended in another state."}, "notes": ["A learned potential took the relaxation's first steps, and DFT finished it. No distortion of lower symmetry was looked for, except any that an order of spins or orbitals brings, so the crystal may be unstable against one.", "The hull is built from a list of measured and predicted phases of these elements, in the same method. Most of those were relaxed by a learned potential and then loosely by DFT, which in a few left the potential's cell as it was.", "The energies of the metals with a U, and of O₂, F₂ and Cl₂, each have a shift that is fitted to measured formation enthalpies.", "A label such as Co1 counts that element's sites, in the structure's order.", "The formation energy is relative to Co's fitted energy, V's fitted energy and O₂'s fitted energy.", "In our tests on oxides, the gap in r²SCAN with a U missed measured ones by 0.5 eV on average, and was about as often too wide as too narrow.", "r²SCAN+U can choose the wrong magnetic order, or give one to a crystal that really has none."], "caution": "Some of these results are doubtful; see the notes after them.", "values": {"formation_energy_eV_per_atom": -2.01, "energy_above_hull_meV_per_atom": 0, "band_gap_eV": 2.57, "gap_is_direct": true, "least_direct_gap_eV": 2.57, "density_g_per_cm3": 4.28, "volume_Å3_per_atom": 11.71, "magnetic_order": "antiferromagnetic", "kind_of_order_is_decided_in_this_method": true, "net_moment_μB_per_formula_unit": 0.0, "dimensions_of_bonding": 3, "is_polar": false, "nearest_neighbours_Å": {"V–O": 1.64, "Co–O": 2.01}, "neighbours": {"Co1 and Co2": "6 O at 2.01 to 2.17 Å [CoO₆ octahedron, angles 83 to 100°]", "V1 and V2": "4 O at 1.64 to 1.85 Å [VO₄ tetrahedron, uneven bonds, angles 102 to 116°]", "O1, O2, O3, O4 and O7": "1 V at 1.69 to 1.71 Å and 2 Co at 2.06 to 2.12 Å", "O5": "1 V at 1.64 Å and 1 Co at 2.01 Å (V–O–Co 141°)", "O6": "2 V at 1.83 and 1.85 Å (118° apart) and 1 Co at 2.17 Å"}, "shortest_distances_of_other_pairs_Å": {"Co–Co": 2.97, "V–V": 3.17, "Co–V": 3.34}, "lowest_mixture_of_other_formulas": [{"formula": "Co3V2O8", "space_group": "Cmce", "share_of_atoms": 0.591, "formation_energy_eV_per_atom": -1.917, "structure_is_from": "the Materials Project"}, {"formula": "CoV2O6", "space_group": "C2/m", "share_of_atoms": 0.409, "formation_energy_eV_per_atom": -2.125, "structure_is_from": "the Materials Project"}], "energy_above_that_mixture_meV_per_atom": -8}, "measured": ["Measured at an unlisted temperature: a = 6.594 Å, b = 8.380 Å, c = 9.470 Å and β = 100.17° (Sauerbrei et al., Acta Crystallographica B, 1974; COD 9007600). The relaxed volume is the same. In the measured cell, the relaxed fractional coordinates put every atom within 0.09 Å of its measured place.", "Measured: volume 11.71 Å³/atom (diffraction)."], "structure": {"cell": {"a": 6.61, "b": 8.365, "c": 9.477, "beta": 100.61}, "sites": [["Co", "4e", 0.1462, 0.1215, 0.4636], ["Co", "4e", 0.3058, 0.1118, 0.1798], ["V", "4e", 0.194, 0.0195, 0.8136], ["V", "4e", 0.3612, 0.7418, 0.031], ["O", "4e", 0.0281, 0.0798, 0.2471], ["O", "4e", 0.1484, 0.6224, 0.9943], ["O", "4e", 0.1727, 0.1305, 0.9596], ["O", "4e", 0.2521, 0.1418, 0.6834], ["O", "4e", 0.3235, 0.6258, 0.6515], ["O", "4e", 0.3922, 0.6305, 0.3769], ["O", "4e", 0.4291, 0.1287, 0.3972]], "relaxed_in": "r²SCAN+U (U = 2.3 eV on Co and 1 eV on V)", "before_relaxation": {"source": "a measured one from the Crystallography Open Database", "space_group": "P2_1/c", "cell": {"a": 6.594, "b": 8.38, "c": 9.47, "beta": 100.17}, "sites": [["Co", "4e", 0.147, 0.1215, 0.464], ["Co", "4e", 0.3077, 0.1216, 0.1807], ["V", "4e", 0.1941, 0.0186, 0.8144], ["V", "4e", 0.3608, 0.7412, 0.0308], ["O", "4e", 0.0275, 0.082, 0.2467], ["O", "4e", 0.1468, 0.6219, 0.9925], ["O", "4e", 0.1709, 0.1298, 0.9602], ["O", "4e", 0.2552, 0.1397, 0.684], ["O", "4e", 0.3206, 0.627, 0.6511], ["O", "4e", 0.3951, 0.6308, 0.3767], ["O", "4e", 0.4291, 0.1277, 0.3972]]}}, "notes_on_the_results": {"notes": ["Through its 6 O, Co1 shares edges with 3 Co, and corners with 6 V. Through its 6 O, Co2 shares edges with 2 Co, and corners with 7 V. Through its 4 O, V1 shares corners with 7 Co and 1 V (V–O–V 118°). Through its 4 O, V2 shares corners with 6 Co and 1 V (V–O–V 118°).", "The CoV₂O₆ in the mixture lies 2 meV per atom below a measured form, which is in space group P-1 (COD 2002873).", "Another structure of this formula, one built by analogy with a form of Mn₂V₂O₇, in space group C2/m, lies 32 meV per atom above the crystal.", "The relaxed crystal is itself among the listed phases, one from the Materials Project, and the Materials Project or the COD lists a sample in its space group.", "Occupations of the d shells' natural orbitals, out of 1 for each spin, with U = 2.3 eV on Co and 1 eV on V: Co1, majority 1.00, 0.99 × 2, 0.98 × 2 and minority 0.98 × 2, 0.12 × 2, 0.04; Co2, majority 1.00, 0.99 × 2, 0.98 × 2 and minority 0.98 × 2, 0.12, 0.10, 0.04; V1, majority 0.36, 0.35, 0.32, 0.30, 0.29 and minority 0.37, 0.34, 0.32, 0.30, 0.27; V2, majority 0.37, 0.35, 0.32, 0.31, 0.27 and minority 0.36, 0.35, 0.32, 0.30, 0.29.", "The electrons with a U may settle in several states, and this is the lowest that a search found in this cell.", "The band gap is direct, at the zone-boundary point k = (0, 0, 0.5). Here k is in the reciprocal axes of the conventional cell."]}, "run_times": {"relaxation_and_ground_state": ["The learned potential PET-OMat, first guess at the structure, which DFT may not use (44 atoms): 13 s on 4 vCPUs (AMD EPYC).", "r²SCAN+U single point, 63 runs: from 15 s (44 atoms, 24 k-points, light settings) to 2.9 min (44 atoms, 72 k-points, spin-polarised) on 16 vCPUs (AMD EPYC), summing to 42 min.", "r²SCAN+U search for the lowest filling of the orbitals (44 atoms, 6 k-points, spin-polarised, light settings): 12 min on 16 vCPUs (AMD EPYC).", "r²SCAN+U search for the lowest filling of the orbitals (44 atoms, 6 k-points, spin-polarised, light settings): 1.8 min on 4 vCPUs (AMD EPYC).", "r²SCAN+U relaxation (44 atoms, 24 k-points, spin-polarised, 7 steps): 59 s on 16 vCPUs (AMD EPYC).", "r²SCAN+U single point with band energies, 2 runs (44 atoms, 72 k-points, spin-polarised): 95 s (bands at 35 k-points) and 2.3 min (bands at 72 k-points) on 16 vCPUs (AMD EPYC).", "Together these used 16 vCPU-hours."]}}